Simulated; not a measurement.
{"formula": "Zn2(SO3)(SO4)", "space_group": "P-1", "property": "effective masses", "method": {"name": "r²SCAN without spin–orbit coupling or phonons, as the bare bands' conductivity masses, averaged over each edge's carriers at 300 K", "program": "The DFT code and BoltzTraP2 26.3.1", "known_error": "We have no test on bands as narrow as its holes', whose masses depend strongly on the functional, and whose real carriers often hop as small polarons, while in our tests the electrons' masses of 12 semiconductors were 8% off HSE06's."}, "notes": ["A carrier's mass is the harmonic mean over directions.", "The distance to the next band is the least at one k-point, among the states within 0.1 eV of the edge.", "Coordinates of k are in the reciprocal axes of the conventional cell.", "The remaining notes are on the crystal's structure and ground state.", "The gap in r²SCAN is typically 20 to 30% too narrow, by our tests."], "structure": {"cell": {"a": 5.606, "b": 5.762, "c": 9.116, "alpha": 75.12, "beta": 73.52, "gamma": 84.88}, "sites": [["Zn", "2i", 0.1187, 0.2476, 0.016], ["Zn", "2i", 0.2245, 0.1015, 0.534], ["S", "2i", 0.0064, 0.5241, 0.6906], ["S", "2i", 0.4826, 0.9539, 0.8113], ["O", "2i", 0.0268, 0.796, 0.5985], ["O", "2i", 0.0813, 0.5339, 0.8433], ["O", "2i", 0.2098, 0.9787, 0.9001], ["O", "2i", 0.2267, 0.3972, 0.6024], ["O", "2i", 0.387, 0.832, 0.2092], ["O", "2i", 0.408, 0.2626, 0.1034], ["O", "2i", 0.4747, 0.9124, 0.6554]], "relaxed_in": "r²SCAN", "starting_structure": "a calculated one from the Alexandria database"}, "values": {"electron_mass_mₑ": 0.77, "electron_masses_by_direction_mₑ": {"at 21° from [1−1−1]": 0.51, "at 12° from [101]": 0.7, "at 30° from [110]": 2.0}, "electron_density_of_states_mass_mₑ": 0.91, "effective_density_of_conduction_states_at_300_K_per_cm3": 2.2e+19, "conduction_bottom_at": "Γ", "distance_to_the_next_conduction_band_eV": 1.09, "hole_mass_mₑ": 12, "hole_masses_by_direction_mₑ": {"at 10° from [1−10]": 7.4, "at 6° from [110]": 14, "at 12° from the normal to the ab plane": 21}, "hole_density_of_states_mass_mₑ": 12, "effective_density_of_valence_states_at_300_K_per_cm3": 1e+21, "valence_top_at": "zone-boundary point k = (0.5, 0, 0)", "distance_to_the_next_valence_band_eV": 0.06}, "ground_state": {"method": "r²SCAN", "program": "dft", "energy_above_hull_meV_per_atom": 99, "magnetic_order": "none"}, "run_times": {"this_property": ["r²SCAN single point with band energies, 5 runs (22 atoms, 40 k-points): from 13 s (bands at 122 k-points) to 32 s (bands at 320 k-points) on 16 vCPUs (AMD EPYC), summing to 93 s.", "BoltzTraP2, band interpolation and Boltzmann transport (22 atoms, 3 bands, 638 irreducible k-points): 10 s on 4 vCPUs (AMD EPYC).", "Together these used 25 vCPU-minutes."]}}